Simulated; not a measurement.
{"formula": "TiNi", "space_group": "P-3", "property": "plasma frequency and Fermi velocity", "method": {"name": "r²SCAN", "program": "The DFT code and BoltzTraP2 26.3.1", "known_error": "In our tests on 28 metals, its plasma frequencies missed the measured ones by 13% in the median and were mostly too high, most of all in the magnets Fe and FeSn, at 1.7 and 2.6 times the measured."}, "notes": ["BoltzTraP2 interpolated the bands from 5348 irreducible k-points. The sums over the Fermi surface are at 300 K, without spin–orbit coupling. The plasma frequency is Drude's, unscreened. All electrons are taken to have one mean free path λ, which isn't calculated. Correlations that make electrons heavier are left out.", "These are the figures of the magnetic order that is given, and can change much with that order.", "The remaining notes are on the crystal's structure and ground state.", "A real form can lie above another if it is made at high pressure or temperature. DFT can also misrank two forms, as r²SCAN puts rutile above anatase, and hcp Co above bcc."], "caution": "The crystal's structure or ground state is in some doubt; see the notes after the results.", "values": {"plasma_frequency_eV": 2.08, "rms_fermi_velocity_1e5_m_per_s": 1.82, "resistivity_times_mean_free_path_1e-16_ohm_m2": 23.8, "lowest_plasma_frequency_eV": 2.04, "highest_plasma_frequency_eV": 2.17, "resistivity_times_mean_free_path_along_best_axis_1e-16_ohm_m2": 22.2, "resistivity_times_mean_free_path_along_worst_axis_1e-16_ohm_m2": 24.7}, "structure": {"cell": {"a": 7.222, "c": 5.313}, "sites": [["Ti", "1a", 0, 0, 0], ["Ti", "2d", "1/3", "2/3", 0.0513], ["Ti", "6g", 0.0145, 0.3464, 0.3489], ["Ni", "1b", 0, 0, 0.5], ["Ni", "2d", "1/3", "2/3", 0.5994], ["Ni", "6g", 0.0299, 0.3399, 0.8638]], "relaxed_in": "r²SCAN", "starting_structure": "a measured one from the Crystallography Open Database"}, "ground_state": {"method": "r²SCAN", "program": "dft", "energy_above_hull_meV_per_atom": 34, "magnetic_order": "antiferromagnetic", "kind_of_order_is_decided_in_this_method": false}, "notes_on_the_results": {"notes": ["The plasma frequency is 2.04 eV in the ab plane and 2.17 along c, with a root mean square of 2.08. On their own k-mesh, these sums have 0.67 states per eV and atom at the Fermi level.", "The resistivity times λ is 24.7 × 10⁻¹⁶ Ω m² in the ab plane and 22.2 along c, with a harmonic mean of 23.8.", "The remaining notes are on the crystal's structure and ground state.", "The crystal lies 34 meV per atom above another structure of this formula, one from the Materials Project in space group P2_1/m.", "The magnetic order is undecided, since the lowest states are too close to rank with confidence. DFT often gives a metal weak moments that the real one lacks, so this one's may not be real."]}, "run_times": {"this_property": ["r²SCAN single point with band energies, 61 runs (36 atoms, 192 k-points, spin-polarised): from 1.9 min (bands at 38 k-points) to 7.5 min (bands at 167 k-points) on 16 vCPUs, summing to 3.5 h.", "BoltzTraP2, band interpolation and Boltzmann transport, 5 runs (36 atoms): from 5 s (44 bands, 38 irreducible k-points) to 27 s (44 bands, 1,703 irreducible k-points) on 4 vCPUs (AMD EPYC), summing to 54 s.", "BoltzTraP2, band interpolation and Boltzmann transport (36 atoms, 44 bands, 5,348 irreducible k-points): 2.3 min on 32 vCPUs (AMD EPYC).", "Together these used 57 vCPU-hours."]}}